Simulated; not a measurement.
{"formula": "Al2O3", "crystal": "Al2O3", "space_group": "R-3c", "property": "how much a point defect lowers the lattice thermal conductivity", "of": {"defect": "Fe between the atoms", "charge": 1, "unpaired_electrons": 3, "masses_amu": {"Fe": 55.8}, "1e20_per_cm3_as_percent_of_the_atoms": 0.085}, "series": ["Defects between the atoms in Al2O3, at a charge of +1, as scatterers of heat", "Fe between the atoms in Al2O3, at each charge, as a scatterer of heat", "Fe between the atoms in different crystals, at a charge of +1, as a scatterer of heat"], "method": {"programs": "VASP 6.6.1 for the forces, phono3py 4.13 for three-phonon scattering and the Boltzmann equation, FourPhonon 1.3 for four-phonon scattering, and our own scripts for the sum over the three lowest branches, isotope scattering (by Tamura's formula), relaxations, force constants and T-matrix", "steps": ["The defect's spin and starting structure were taken from a separate search of ours in VASP, among several structures. By that search's energies in r²SCAN, set against HSE06's band edges, this is its stable charge for Fermi levels from 4.96 to 6.53 eV above the valence-band top, in a gap of 8.11 eV.", "It was relaxed in r²SCAN in supercells of 80 and 160 sites, and from r²SCAN's structure in HSE06 and in PBEsol in 80, each at that method's own lattice constants, in a uniform background charge, with its spin held. Its distances and stretching constants are given for the large supercell in r²SCAN, and for the small one in the other two. ", "In each of those, force constants were calculated for the guest and its first neighbours, and for any far-moved or spin-bearing atoms and their neighbours, by moves of ±0.02 Å, with symmetry used for equivalent atoms. In r²SCAN's small supercell that was done for the nearest 15 atoms, out to about the second neighbours, and every method takes the outer ones' part from there. HSE06 and PBEsol take the change from the small supercell to the large one from r²SCAN. Further out, to about 8 Å, the change in the force constants comes from the defect's strain and the pure crystal's third-order constants.", "Each phonon's rate of scattering is the T-matrix's, which holds to all orders for one defect in an endless crystal (after Mingo and others, 2010). It's averaged over the defect's orientations, multiplied by the concentration, and added to the phonon's other rates. A rate that is given for a frequency is a weighted mean over the phonons within about 12% of it, each scaled to it as the fourth power (or within about 20% and as the square, for the pure crystal's). So near a sharp resonance it can be far from the rate at that very frequency. Mass and bonds interfere, so their separate parts don't add up to the whole. A resonance here is a frequency at which one scattering channel's phase shift rises through an odd multiple of π/2, where that channel scatters as strongly as it can. It may be sharp or very broad, and is counted only if the shift goes on by at least 0.1π before it falls back. The shifts are found with the crystal's spectrum smoothed over about 0.2% of its highest frequency, so a resonance that needs a sharper feature of that spectrum, such as a flat band's edge, isn't counted. In 200 tests on coarser grids of frequencies and wavevectors, 96% gave the same result within 3%. In the others the lowest resonance moved by up to 60%, or was found on only one grid.", "The pure crystal was relaxed in each method, at 0 K and with no thermal expansion. HSE06's was relaxed in r²SCAN with the hybrid's change in the forces and stress added, as found in a supercell of 80 atoms.", "Its harmonic force constants come from moving each atom by ±0.02 Å, in r²SCAN in a supercell of 160 atoms. HSE06's and PBEsol's are those, plus the method's own difference from r²SCAN in 80 atoms. Each supercell has one k-point, away from Γ, and a cutoff of 420 eV. The dipoles' long-range part has VASP's Born charges in PBEsol, and the electronic permittivity in r²SCAN from our DFT code. It's multiplied by 1.01 in HSE06 and 0.92 in PBEsol, as fitted to their distant force constants.", "Its third- and fourth-order constants were fitted to the forces in small, randomly shaken supercells, in r²SCAN and in PBEsol. HSE06 has no fit of its own. It takes r²SCAN's, with the third order multiplied by 0.99, the ratio of the two methods' cubic forces in one shaken supercell.", "The conductivity is the lattice's alone, with three-phonon, four-phonon and natural isotope scattering, and is a mean over directions unless one is named. Relaxation times were summed over a mesh of 2,535 wavevectors, except in the three lowest branches, which our own script summed over 6,000 distinct ones that crowd towards Γ. There the three- and four-phonon rates are interpolated, with the three-phonon ones near Γ calculated on meshes two and four times as fine. For longer waves than were calculated, both are taken to fall as the square of the frequency. What the full solution of the Boltzmann equation adds to the relaxation times' result was taken from a mesh of 441 wavevectors, and the tunnelling between branches was added."], "known_error": "This method missed our pass mark against measurements at 300 K. For 11 impurities that give few free carriers, r²SCAN's added thermal resistivity is typically off by a factor of 1.6, either way, where the mark was 1.5. The worst three are off by 2.5 to 3, and the conductivity itself typically by 22%. Of 21 pairs of their samples that differ clearly, 15 are in the right order. A twelfth impurity gave no result. No oxide or interstitial is in that check. It's much worse for dopants that give free carriers. For five in Si, 3C-SiC and GaN, the measured added resistivity is typically four times r²SCAN's, and can be far more, probably because the carriers' own scattering is left out. So these values aren't those of a crystal with that many free carriers. The change in the force constants is cut off beyond the nearest atoms, in every method alike. Against r²SCAN's own forces for a frozen sound wave, on ten dopants, that put the bonds' part of the scattering off by about 10% in the middle of the acoustic band, and by a typical factor of 1.5 (2.7 at worst) at the lowest frequencies tested, either way. Against published calculations of 12 defects, r²SCAN's added resistivity is within 40% for nine. For three shallow dopants it's about two to four times smaller than theirs, which we haven't explained."}, "results": {"r²SCAN": {"mean_conductivity_at_300_K_without_free_carriers_W_per_m_K": {"pure": 38.8, "1e17 per cm³": 38.8, "1e18 per cm³": 38.6, "1e19 per cm³": 36.8, "1e20 per cm³": 27.6, "1e21 per cm³": 13.1}, "defects_per_cm3_that_lower_it_by": {"a tenth": 2.1e+19, "half": 3.4e+20}, "with_1e20_defects_per_cm3": {"fall_at_300_K_percent": 29, "added_thermal_resistivity_at_300_K_m_K_per_kW": 11, "conductivity_at_300_K_with_part_of_the_scattering_W_per_m_K": {"the change of the bonds alone, as if the guest had no mass": 28.8}, "other_conductivities_W_per_m_K": {"across c, at 300 K": {"pure": 38.9, "with_defects": 27.6}, "along c, at 300 K": {"pure": 38.7, "with_defects": 27.5}, "at 200 K": {"pure": 76.0, "with_defects": 44.2}, "at 400 K": {"pure": 26.5, "with_defects": 20.7}, "at 600 K": {"pure": 16.7, "with_defects": 14.3}, "with boundaries that limit free paths to 20 nm, at 300 K": {"pure": 13.3, "with_defects": 10.4}, "with boundaries that limit free paths to 100 nm, at 300 K": {"pure": 22.5, "with_defects": 15.8}, "with boundaries that limit free paths to 1000 nm, at 300 K": {"pure": 32.2, "with_defects": 21.9}}, "below_which_half_of_the_heat_is_carried_by_relaxation_times_at_300_K": {"frequency_THz": {"pure": 5.1}, "free_path_nm": {"pure": 53}}, "mean_scattering_rates_of_phonons_at_300_K_per_ns": {"2 THz": {"by_the_defects": 2.6, "by_their_bonds_alone": 2.2, "in_the_pure_crystal": 33}, "3 THz": {"by_the_defects": 17, "by_their_bonds_alone": 14, "in_the_pure_crystal": 75}, "4 THz": {"by_the_defects": 130, "by_their_bonds_alone": 55, "in_the_pure_crystal": 130}, "6 THz": {"by_the_defects": 190, "by_their_bonds_alone": 170, "in_the_pure_crystal": 260}, "8 THz": {"by_the_defects": 150, "by_their_bonds_alone": 170, "in_the_pure_crystal": 360}, "12 THz": {"by_the_defects": 150, "by_their_bonds_alone": 160, "in_the_pure_crystal": 350}}}, "lowest_resonance": {"frequency_THz": 4.3}, "the_guest's_neighbours": [{"to": "4 O", "distance_Å": 2.06, "stretching_constant_eV_per_Å2": 7.2}, {"to": "2 O", "distance_Å": 2.08, "stretching_constant_eV_per_Å2": 7.4}, {"to": "2 Al", "distance_Å": 2.19, "stretching_constant_eV_per_Å2": 11.0}], "principal_stiffnesses_against_moving_that_atom_alone_eV_per_Å2": {"Fe": [15.2, 15.6, 26.0]}}, "HSE06": {"mean_conductivity_at_300_K_without_free_carriers_W_per_m_K": {"pure": 36.7, "1e17 per cm³": 36.7, "1e18 per cm³": 36.5, "1e19 per cm³": 34.9, "1e20 per cm³": 26.4, "1e21 per cm³": 12.7}, "defects_per_cm3_that_lower_it_by": {"a tenth": 2.3e+19, "half": 3.6e+20}, "with_1e20_defects_per_cm3": {"fall_at_300_K_percent": 28, "added_thermal_resistivity_at_300_K_m_K_per_kW": 11, "conductivity_at_300_K_with_part_of_the_scattering_W_per_m_K": {"the change of the bonds alone, as if the guest had no mass": 27.6}, "other_conductivities_W_per_m_K": {"across c, at 300 K": {"pure": 36.7, "with_defects": 26.4}, "along c, at 300 K": {"pure": 36.6, "with_defects": 26.3}, "at 200 K": {"pure": 71.3, "with_defects": 42.1}, "at 400 K": {"pure": 25.2, "with_defects": 19.9}, "at 600 K": {"pure": 15.9, "with_defects": 13.7}, "with boundaries that limit free paths to 20 nm, at 300 K": {"pure": 12.9, "with_defects": 10.2}, "with boundaries that limit free paths to 100 nm, at 300 K": {"pure": 21.5, "with_defects": 15.3}, "with boundaries that limit free paths to 1000 nm, at 300 K": {"pure": 30.5, "with_defects": 21.0}}, "below_which_half_of_the_heat_is_carried_by_relaxation_times_at_300_K": {"frequency_THz": {"pure": 5.1}, "free_path_nm": {"pure": 51}}, "mean_scattering_rates_of_phonons_at_300_K_per_ns": {"2 THz": {"by_the_defects": 2.7, "by_their_bonds_alone": 2.4, "in_the_pure_crystal": 35}, "3 THz": {"by_the_defects": 18, "by_their_bonds_alone": 15, "in_the_pure_crystal": 80}, "4 THz": {"by_the_defects": 120, "by_their_bonds_alone": 60, "in_the_pure_crystal": 140}, "6 THz": {"by_the_defects": 190, "by_their_bonds_alone": 160, "in_the_pure_crystal": 280}, "8 THz": {"by_the_defects": 150, "by_their_bonds_alone": 170, "in_the_pure_crystal": 380}, "12 THz": {"by_the_defects": 150, "by_their_bonds_alone": 160, "in_the_pure_crystal": 380}}}, "lowest_resonance": {"frequency_THz": 4.5}, "the_guest's_neighbours": [{"to": "4 O", "distance_Å": 2.06, "stretching_constant_eV_per_Å2": 7.7}, {"to": "2 O", "distance_Å": 2.07, "stretching_constant_eV_per_Å2": 7.8}, {"to": "2 Al", "distance_Å": 2.19, "stretching_constant_eV_per_Å2": 10.5}], "principal_stiffnesses_against_moving_that_atom_alone_eV_per_Å2": {"Fe": [16.1, 16.5, 25.7]}}, "PBEsol": {"mean_conductivity_at_300_K_without_free_carriers_W_per_m_K": {"pure": 35.9, "1e17 per cm³": 35.9, "1e18 per cm³": 35.7, "1e19 per cm³": 34.1, "1e20 per cm³": 25.7, "1e21 per cm³": 12.2}, "defects_per_cm3_that_lower_it_by": {"a tenth": 2.2e+19, "half": 3.5e+20}, "with_1e20_defects_per_cm3": {"fall_at_300_K_percent": 28, "added_thermal_resistivity_at_300_K_m_K_per_kW": 11, "conductivity_at_300_K_with_part_of_the_scattering_W_per_m_K": {"the change of the bonds alone, as if the guest had no mass": 26.9}, "other_conductivities_W_per_m_K": {"across c, at 300 K": {"pure": 36.1, "with_defects": 25.9}, "along c, at 300 K": {"pure": 35.5, "with_defects": 25.3}, "at 200 K": {"pure": 69.5, "with_defects": 40.8}, "at 400 K": {"pure": 24.7, "with_defects": 19.4}, "at 600 K": {"pure": 15.6, "with_defects": 13.4}, "with boundaries that limit free paths to 20 nm, at 300 K": {"pure": 12.7, "with_defects": 10.0}, "with boundaries that limit free paths to 100 nm, at 300 K": {"pure": 21.2, "with_defects": 15.0}, "with boundaries that limit free paths to 1000 nm, at 300 K": {"pure": 29.9, "with_defects": 20.6}}, "below_which_half_of_the_heat_is_carried_by_relaxation_times_at_300_K": {"frequency_THz": {"pure": 5.0}, "free_path_nm": {"pure": 49}}, "mean_scattering_rates_of_phonons_at_300_K_per_ns": {"2 THz": {"by_the_defects": 3.0, "by_their_bonds_alone": 2.6, "in_the_pure_crystal": 36}, "3 THz": {"by_the_defects": 21, "by_their_bonds_alone": 17, "in_the_pure_crystal": 81}, "4 THz": {"by_the_defects": 190, "by_their_bonds_alone": 64, "in_the_pure_crystal": 140}, "6 THz": {"by_the_defects": 160, "by_their_bonds_alone": 170, "in_the_pure_crystal": 280}, "8 THz": {"by_the_defects": 140, "by_their_bonds_alone": 160, "in_the_pure_crystal": 360}, "12 THz": {"by_the_defects": 160, "by_their_bonds_alone": 160, "in_the_pure_crystal": 380}}}, "lowest_resonance": {"frequency_THz": 4.1}, "the_guest's_neighbours": [{"to": "4 O", "distance_Å": 2.06, "stretching_constant_eV_per_Å2": 6.3}, {"to": "2 O", "distance_Å": 2.08, "stretching_constant_eV_per_Å2": 6.4}, {"to": "2 Al", "distance_Å": 2.19, "stretching_constant_eV_per_Å2": 10.8}], "principal_stiffnesses_against_moving_that_atom_alone_eV_per_Å2": {"Fe": [12.8, 13.3, 24.1]}}}, "agreement": "At 300 K, 1e20 of these defects per cm³ lower the mean conductivity by 29% in r²SCAN, 28% in HSE06 and 28% in PBEsol. So the methods agree closely on the added resistivity, whose largest value is 1.05 times the smallest. The lowest resonance is at 4.3 THz in r²SCAN, 4.5 THz in HSE06 and 4.1 THz in PBEsol.", "structure": {"host": {"cell_in_Å": {"r²SCAN": {"a": 4.754, "c": 12.98}, "HSE06": {"a": 4.751, "c": 12.973}, "PBEsol": {"a": 4.773, "c": 13.008}}, "sites_in_r²SCAN": [["Al", "12c", 0.0, 0.0, 0.1482], ["O", "18e", 0.3063, 0.0, 0.25]], "starting_structure": "a measured one from the Crystallography Open Database"}, "the_guest's_place_in_r²SCAN_as_fractions_of_the_cell": [0.667, 0.333, 0.333], "nearby_atoms_in_r²SCAN_in_Å_from_the_guest_with_x_along_a_and_y_in_the_plane_of_a_and_b": [["Fe", 0.0, 0.0, 0.0], ["O", 0.93, 1.45, 1.13], ["O", 0.79, -1.53, 1.13], ["O", -0.93, -1.45, -1.13], ["O", -0.79, 1.53, -1.13], ["O", 1.73, -0.08, -1.14], ["O", -1.73, 0.08, 1.14], ["Al", -0.01, 0.0, 2.19], ["Al", 0.01, 0.0, -2.19], ["Al", -2.42, -1.41, 0.25], ["Al", 2.42, 1.41, -0.25], ["Al", 2.44, -1.4, 0.24], ["Al", -2.44, 1.4, -0.24], ["Al", 0.01, -2.81, -0.24], ["Al", -0.01, 2.81, 0.24]]}, "notes": {"on all the methods": ["These values are for this defect alone, spread at random, with no clusters or precipitates. The higher concentrations may be far more than the crystal can dissolve.", "A charged defect comes with free carriers or with other defects that balance its charge, and their own scattering is left out, as is any heat that carriers conduct. For a shallow dopant, the free carriers can scatter more than the dopant does.", "The charge's pull on the ions is included only within the supercell. In 16 tests in r²SCAN, carrying it on to 11 Å by Coulomb's law typically raised the added resistivity by about 10% (from −4 to +21%), so it's probably a little low here, unless other charges screen that pull. The rates at the lowest frequencies typically rose by half, and at most nearly threefold, while some others fell. In 56 more tests it moved the lowest resonance by over 10% in about a tenth, and at most by a factor of two.", "Scattering by the defect's spin, or by its hopping between equivalent distortions, is left out.", "Spin–orbit coupling is left out.", "In r²SCAN, the added resistivity at 1e20 per cm³ changes by 0.28% without the finest mesh of wavevectors, by relaxation times, and by 0.7% if the second neighbours' own force constants come from the strain alone.", "One of the pure crystal's shear moduli can be found from its long waves in two ways, which elasticity requires to agree. As speeds of sound, they differ by 7% in r²SCAN, probably from errors in the supercell's most distant force constants. ", "The pure crystal's own force constants and scattering rates were calculated once beforehand, in 304 core-hours, which the runs below leave out.", "VASP prints its BRMIX warning once in a charged cell's first, rough run, since that starts from neutral atoms' density. That one is harmless."], "on PBEsol": ["Its highest filled level lies only 0.21 eV below the lowest empty one of that spin. The force constants are sensitive to that gap, and phonons may also scatter by exciting the electrons, which is left out."]}, "run_times": ["r²SCAN relaxation in VASP (81 atoms): 1,358 s on 16 vCPUs (AMD EPYC).", "r²SCAN force constants in VASP, 2 runs (81 atoms): 3,329 to 3,880 s each on 16 vCPUs (AMD EPYC).", "the change in the force constants, and the supercell's stability, 4 runs: 1 to 2 s each on 4 vCPUs (AMD EPYC, Intel Xeon).", "r²SCAN relaxation in VASP (161 atoms): 1,884 s on 32 vCPUs (AMD EPYC).", "r²SCAN force constants in VASP, 5 runs (161 atoms): 1,174 to 3,264 s each on 32 vCPUs (AMD EPYC).", "the T-matrix, and the Boltzmann equation in phono3py, 3 runs: 194 to 216 s each on 16 vCPUs (AMD EPYC, Intel Xeon).", "the scattering's phase shifts, for any resonances, 3 runs: 89 to 97 s each on 16 vCPUs (AMD EPYC).", "HSE06 relaxation in VASP (81 atoms): 6,546 s on 16 vCPUs (AMD EPYC).", "HSE06 single point, with the orbitals' phases, in VASP (81 atoms): 3,011 s on 16 vCPUs (Intel Xeon).", "HSE06 force constants in VASP, 5 runs (81 atoms): 10,705 to 13,396 s each on 16 vCPUs (AMD EPYC, Intel Xeon).", "PBEsol relaxation in VASP (81 atoms): 228 s on 16 vCPUs (AMD EPYC).", "PBEsol force constants in VASP (81 atoms): 1,958 s on 16 vCPUs (AMD EPYC)."]}